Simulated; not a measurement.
{"formula": "FeV2O5", "space_group": "Cmcm", "property": "lattice thermal conductivity", "of": {"temperature_K": 300}, "method": {"name": "harmonic phonons by finite displacements in r²SCAN+U", "program": "Our DFT code for the forces and phonopy 4.13 for the interpolation, with our own scripts for the force constants and sums", "known_error": "In our tests of r²SCAN, 11 of 136 crystals with a measured structure had an imaginary mode, and in 7 crystals whose lowest mode was at 20i to 73i cm⁻¹, VASP's lay within 9 cm⁻¹ of it."}, "notes": ["Its magnetic state has less symmetry than its space group, as has any distortion that comes with it, which can split modes, and where it makes two kinds of one named point, the softer is listed.", "Wavevectors q are in the reciprocal axes of the conventional cell.", "The remaining notes are on the crystal's structure and ground state.", "In our tests on oxides, the gap in r²SCAN with a U missed measured ones by 0.5 eV on average, and was about as often too wide as too narrow.", "r²SCAN+U can choose the wrong magnetic order, or give one to a crystal that really has none."], "caution": "Some of these results are doubtful; see the notes after them.", "values": {"conductivity_W_per_m_K": null}, "structure": {"cell": {"a": 3.667, "b": 9.763, "c": 10.008}, "sites": [["Fe", "4c", 0, 0.193, 0.25], ["V", "8f", 0, 0.1337, 0.5577], ["O", "4c", 0, 0.7681, 0.25], ["O", "8f", 0, 0.0488, 0.1133], ["O", "8f", 0, 0.3134, 0.067]], "relaxed_in": "r²SCAN+U (U = 2.5 eV on Fe and 1 eV on V)", "starting_structure": "a calculated one from the Open Quantum Materials Database"}, "ground_state": {"method": "r²SCAN+U", "program": "our DFT code", "energy_above_hull_meV_per_atom": 25, "magnetic_order": "antiferromagnetic"}, "notes_on_the_results": {"notes": ["No conductivity was calculated, since the Boltzmann equation needs every phonon to be real.", "There are imaginary modes at 5 of the 8 wavevectors that were calculated. The lowest calculated mode is 939i cm⁻¹ at q = (1/2, 1/2, 0). It has 99% of its kinetic energy on O. O moves furthest. So the crystal, as calculated, would distort at 0 K.", "With a Hubbard U, so large an imaginary mode probably means that the electrons' calculated state is itself unstable, or nearly so, to an order of charges or orbitals that its cell or symmetry leaves out. It then doesn't show that the real crystal distorts. So none of its frequencies counts as a value."]}, "run_times": {"this_property": ["Our DFT code, r²SCAN+U single point, 114 runs (spin-polarised): from 78 s (32 atoms, 160 k-points) to 15 min (64 atoms, 80 k-points) on 16 vCPUs, summing to 7.7 h.", "Our DFT code, PBEsol+U single point, 2 runs (32 atoms, 36 k-points, spin-polarised): 24 to 25 s each on 4 vCPUs (Intel Xeon).", "Our DFT code, PBEsol+U single point, 2 runs (32 atoms, spin-polarised): 22 s (160 k-points) and 40 s (120 k-points) on 16 vCPUs (Intel Xeon).", "Our DFT code, PBEsol+U search for the lowest filling of the orbitals (32 atoms, 8 k-points, spin-polarised, light settings): 5.3 min on 4 vCPUs (Intel Xeon).", "Our DFT code, PBEsol+U relaxation (32 atoms, 60 k-points, spin-polarised, 6 steps): 32 s on 16 vCPUs (Intel Xeon).", "Our DFT code, PBEsol+U single point with band energies, 2 runs (32 atoms, 120 k-points, spin-polarised): 14 s (bands at 19 k-points) and 38 s (bands at 107 k-points) on 16 vCPUs.", "Our DFT code, PBEsol+U DFPT permittivity and Born charges with their ground state (32 atoms, 120 k-points, further k-points of its own for the field's response, spin-polarised): 14 min on 16 vCPUs (Intel Xeon).", "phonopy, phonon spectrum and thermal properties from given force constants (16 atoms): 19 s on 4 vCPUs (Intel Xeon).", "phonopy, phonon density of states from given force constants (16 atoms): 7 s on 4 vCPUs (Intel Xeon).", "Together these used 129 vCPU-hours."]}}